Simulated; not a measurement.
{"title": "A matched pair for the selective deposition of Ru: Ru(tmm)(CO)₃, with hexyne as the inhibitor, on TiN(100) and on Si₃N₄", "precursor": "Ru(tmm)(CO)₃ [tricarbonyl(trimethylenemethane)ruthenium]", "inhibitor": "hexyne [3-hexyne]", "co-reactant": "H₂ [hydrogen]", "series": ["Selective deposition: each precursor, after hexyne [3-hexyne], on two surfaces. The first is bare TiN(100), and the second is amorphous Si₃N₄ with 4.3 NH₂ and 4.3 NH per nm²", "Selective deposition: Ru(tmm)(CO)₃ [tricarbonyl(trimethylenemethane)ruthenium], after each inhibitor, on two surfaces. The first is bare TiN(100), and the second is amorphous Si₃N₄ with 4.3 NH₂ and 4.3 NH per nm²"], "method": "Plane-wave PAW DFT, on periodic slabs. Learned potentials quenched any glass and proposed the poses and paths, and r²SCAN+rVV10 refined the lowest, so it gives the structures, bond lengths and charges. The other functionals' energies are single points on those structures, with hybrids only where the slab has a gap. A lower pose or path may exist, and only a few sorts of first reaction were searched. On a layer those were up to three sorts at what is left of the surface, and one attack on the inhibitor.", "known_errors": "Such calculations failed our test of whether they predict a measured selectivity. A kinetic rule, which we fixed beforehand, turned their energies into a call of growth on one surface, on the other, or with no selectivity. It was right for 22 of 50 published cases (44%), where always saying “no selectivity” is right for 25. Of the 25 selective cases it got 6 and had 3 backwards, and it called 9 of the other 25 selective. Where all the functionals agreed it was right for 19 of 38. On 24 further cases it got 11, as does that same guess. This tests the slabs, the energies and that rule together, and says nothing of any one energy's accuracy. The simpler comparisons of rates that are given here weren't tested themselves, and neither they nor the methods' agreement should be read as a forecast of whether or where a film grows. Each surface is one small, ideal patch, which is taken to stay as it is. A rate is that of the most reactive site that was found, however scarce, so a face with few such sites can seem as reactive as one with many. Steps, grain boundaries, dirt, later reactions, the precursor's decomposition in the gas and the growth of nuclei are left out, so a ratio of first steps' rates isn't a film's selectivity. This method's transition states missed our check against measurements: r²SCAN+rVV10 put 18 of 19, mostly of small molecules on silicon and metals, lower against the gas than experiments do, and was off by 0.38 eV on average (76% of their mean size, or 3.7 decades in a rate at 250 °C), and rev-vdW-DF2 by 0.30 eV (59%). A second check judged r²SCAN+rVV10's mean errors by pass marks that we fixed beforehand. Its measurements are mostly of small molecules, and its desorptions mostly of weakly bound ones, near 200 K. The 55 free-energy barriers to desorption from metals were 22% off, mostly too high, which passes, but is no better than guessing one value for all (rev-vdW-DF2 was 30% off, mostly too low, and misses). Without Au and Ag r²SCAN+rVV10's error is 32%, which would miss. The 31 on bare oxides and graphite were 18% off, which passes (rev-vdW-DF2 was 29% off, and misses). The 20 prefactors of desorption were 1.5 decades off, mostly too high, which only just passes, but is no better than guessing one value for all. The 16 free-energy barriers to a first reaction on metals were 26% off, mostly too low, which misses (rev-vdW-DF2 was 26% off, mostly too low, and misses). The 14 free-energy barriers to a layer's decomposition on metals were 51% off, mostly too high, which misses, and is no better than guessing one value for all (rev-vdW-DF2 was 50% off, and misses). The worst was four times too high, in a perfect layer that left its fragments no free site, and 3 more layers gave no value. The 10 chances that a precursor reacts at a collision were 4.2 decades off, too high in 8, which misses, and is no better than guessing one value for all (rev-vdW-DF2 was 4.0 decades off, too high in 8, and misses). About half of those references are our estimates from the dose that saturates a face, whereas the calculation is for its best site. The 12 chances that H₂ or CH₄ reacts at a collision with a metal were 1.6 decades off, too high in 12, which passes (rev-vdW-DF2 was 1.0 decades off, too high in 10, and passes). The 43 full layers' densities were 27% off, which misses. On metals the outcome was right for 42 of 43 molecules that react on heating, and 18 of 27 that leave whole, which misses. Another 5 of its slowest cases hadn't ended. No rate was checked for a precursor of Mo, Ru or Hf, on a native oxide, or for any precursor on a layer. The Si₃N₄ slab isn't in its lowest form. The values here count from the slab as it was prepared, unless they say otherwise.", "definitions": "Energies are electronic ones, in eV, with no zero-point term. A binding energy, a top and a reaction energy count from the surface and the molecule apart, and are negative where they lie lower. A reaction's top is its highest saddle, or what stands in for one, and its products may lie higher still. Its barrier is that top above the whole molecule's bound state, as it's given. No barrier was searched between that state and the gas or a path's start, so the desorption barrier is taken as the binding's size. A reaction's values are those of the site where its path was followed, and its product may lie lower at another. A table of the fastest reaction's rates takes each method's own fastest at each temperature. But on a layer each reaction's way in from the gas was followed too, and gives the top where it's the harder step. A layer's loss counts from the intact layer, with any co-reactant apart. It's that of one of the better-held molecules, so a weaker one may go sooner, and the last ones later. A method that has no value for it is given r²SCAN+rVV10's in the fates. Those and the uptakes are a freshly dosed layer's, before any co-reactant. A star marks what is bound to the surface, and ·H a molecule or ligand that has taken up a hydrogen.", "rates": {"about": "Rates are by transition-state theory, from each named method's energies on r²SCAN+rVV10's structures, with a value for each temperature. The spread is the range of the methods' logarithms. rev-vdW-DF2 and optB88-vdW are close kin, so their agreement shows little. Gases are ideal, with their translation, rigid rotation, symmetry number and spin. Calculated vibrations are r²SCAN+rVV10's harmonic ones, of the whole molecule and of the surface's light atoms that it engages. A small imaginary one counts as real, and any under 50 cm⁻¹ is raised to that. Estimated vibrations come from a rule of ours, which turns a gas's rigid motions into soft vibrations and is fitted to calculated ones, so their prefactors are only typical ones. On 919 calculated states, most of them outside that fit, it misses the free energy's thermal part by 12% on average (about 13-fold in a rate at 280 °C), and by far more with bulky ligands, so it's shifted to match a like calculated state where there is one. For a bulky precursor that is bonded or reacting on an insulator's layer, that shift instead comes from fits of ours to how tightly its structure is held, made on about 4,000 calculated states. With each face left out in turn, they miss those states' thermal part by 5% on average (about threefold in a rate at 250 °C). They're less sure in the most crowded states, and at a top that is no saddle. On a conductor's layer the same fits are used, and are less sure, since they were made on insulators. They're corrected there by half of their mean miss on the clean face, for that precursor or else for others. Every site is taken to cover 0.2 nm², to match the calculated one, to ignore its neighbours and to trap each molecule that strikes it while it's empty. Desorption follows from that by detailed balance. “At once” marks a constant over kT/h, about 10¹³ s⁻¹, where this theory fails and no spread is given. A reaction's rate is how fast an unreacted site is converted for good, if that were its only reaction. A product can fall back until its by-product leaves, or until a further step uses it up, which is assumed to take a second. Only the time that a site spends unreacted is counted, so a rate can exceed that step's. A layer's group that leaves as a molecule counts as lost only once it's in the gas. An H atom that splits off an arriving molecule on a metal is assumed not to return. The rate includes the wait for a molecule, so it can't exceed the collisions, and methods that all reach that limit may still differ on the barrier. Tunnelling, other conformers and a weakly bound molecule's free gliding are left out, so the spread isn't the whole error. These are single steps on an ideal face, and not rates of growth.", "celsius": [150, 250, 350], "pressures_Pa": {"precursor": 10, "inhibitor": 100, "co-reactant": 100}}, "surfaces": {"TiN(100)": {"is": "bare TiN(100)", "work_function_eV": {"r²SCAN+rVV10": 2.79}}, "Si₃N₄": {"is": "amorphous Si₃N₄ with 4.3 NH₂ and 4.3 NH per nm²", "note": "This is one patch of 1.2 nm² of one glass, whose sites differ from each other and from other patches'. Its top has tetrahedra that share an edge, which may be unusually reactive.", "slab's_band_edges_from_the_vacuum_eV": {"r²SCAN+rVV10": {"highest_filled": -4.53, "lowest_empty": -0.76}, "HSE06-D3(BJ)": {"highest_filled": -5.15, "lowest_empty": -0.75}}}}, "precursor_on_the_clean_surfaces": {"TiN(100)": {"cell": "1.16 nm², 104 atoms before the gas, 3×3 k-points and 540 eV", "whole_molecule": {"held_by": "2 bonds between its C and the face's Ti and 3 bonds between its O and the face's Ti", "shortest_distances_Å": {"its C to the face's Ti": 2.13, "its O to the face's Ti": 2.13}, "its_most_stretched_bond": "C–O, by 8%", "bader_charge_of_the_bound_molecule_e": -1.15, "binding_energy_eV": {"r²SCAN+rVV10": -1.53, "rev-vdW-DF2": -1.04, "optB88-vdW": -1.26, "spread": "0.49 eV (32%)"}, "vibrations": "calculated", "desorption": {"log10_rate_constant_per_second": {"r²SCAN+rVV10": [1.7, 5.1, 7.4], "rev-vdW-DF2": [7.6, 9.9, 11.4], "optB88-vdW": [5.0, 7.8, 9.6], "spread": [5.9, 4.8, 4.0]}}}, "fastest_reaction_by_r²SCAN+rVV10_at_250_C": {"equation": "Ru(tmm)(CO)₃ → Ru(tmm)(CO)₂* + CO*", "doubts": ["Some of these results are doubtful; see the notes after them."], "sort": "scission of its Ru–CO bond", "lengths_at_its_top_Å": {"Ru–C, parting": 2.74}, "bader_charge_of_the_gas's_atoms_at_its_end_e": -1.15, "reaction_energy_eV": {"r²SCAN+rVV10": -1.75, "rev-vdW-DF2": -1.32, "optB88-vdW": -1.57, "spread": "0.43 eV (25%)"}, "vibrations": "calculated", "log10_prefactor_per_second_at_250_C": 13.1, "notes_on_the_results": {"doubts": ["By r²SCAN+rVV10 at 250 °C its product mostly falls back, so its rate rests on the assumed further step, and would be higher if that is quicker, as when its parts move apart on the metal or one of them desorbs.", "Its reaction energy is that of a lower form of the product, to which no way was calculated."]}}, "other_reactions": [{"equation": "Ru(tmm)(CO)₃ → RuC₇H₆O₃*, with new covalent bonds", "r²SCAN+rVV10": {"reaction_energy_eV": -1.32}, "notes_on_the_results": {"doubts": ["At 250 °C its product mostly falls back."]}}, {"equation": "Ru(tmm)(CO)₃ → C₇H₅O₃Ru* + H*, by C–H scission, with the H going to the face's N", "r²SCAN+rVV10": {"reaction_energy_eV": 0.11}, "notes_on_the_results": {"doubts": ["At 250 °C its product mostly falls back."]}}]}, "Si₃N₄": {"cell": "1.16 nm², 105 atoms before the gas, 1×1 k-points and 540 eV", "whole_molecule": {"held_by": "no bond or hydrogen bond, going by distances", "shortest_distances_Å": {"its H to the face's N": 2.42}, "bader_charge_of_the_bound_molecule_e": -0.03, "binding_energy_eV": {"r²SCAN+rVV10": -0.68, "rev-vdW-DF2": -0.58, "optB88-vdW": -0.78, "HSE06-D3(BJ)": -0.76, "ωB97M-V": -0.72, "spread": "0.20 eV (29%)"}, "vibrations": "calculated", "desorption": {"log10_prefactor_per_second_at_250_C": 17.0, "log10_rate_constant_per_second": {"r²SCAN+rVV10": [10.3, 11.6, 12.4], "rev-vdW-DF2": [11.5, 12.6, "at once"], "optB88-vdW": [9.1, 10.6, 11.7], "HSE06-D3(BJ)": [9.3, 10.8, 11.8], "ωB97M-V": [9.8, 11.2, 12.1], "spread": [2.4, 2.0, null]}}}, "fastest_reaction_by_r²SCAN+rVV10_at_250_C": {"equation": "Ru(tmm)(CO)₃ → Ru(tmm)(CO)₂* + CO", "sort": "loss of its CO to the gas", "lengths_at_its_top_Å": {"Ru–C, parting": 2.59, "Ru–N, forming": 2.79}, "reaction_energy_with_the_by_product_in_the_gas_eV": {"r²SCAN+rVV10": 0.4, "rev-vdW-DF2": 0.5, "optB88-vdW": 0.27, "HSE06-D3(BJ)": 0.17, "ωB97M-V": 0.06, "spread": "0.44 eV (110%)"}, "desorption_barrier_of_the_by_product_eV": {"r²SCAN+rVV10": 0.23, "rev-vdW-DF2": 0.2, "optB88-vdW": 0.27, "HSE06-D3(BJ)": 0.23, "ωB97M-V": 0.22, "spread": "0.07 eV (30%)"}, "vibrations": "calculated", "log10_prefactor_per_second_at_250_C": 13.0}, "other_reactions": [{"equation": "N–H* + Ru(tmm)(CO)₃ → N–Ru(CO)₃(tmm·H)*", "doubts": ["Some of these results are doubtful; see the notes after them."], "r²SCAN+rVV10": {"reaction_energy_eV": -0.41}, "notes_on_the_results": {"doubts": ["At 250 °C its product mostly falls back.", "Its saddle is very loose, or another motion's.", "Its reaction energy is that of a lower form of the product, to which no way was calculated."]}}, {"equation": "Ru(tmm)(CO)₃ → RuC₇H₆O₃(NH₂)*, with what it took from the face in brackets", "r²SCAN+rVV10": {"reaction_energy_eV": -0.61}}]}}, "inhibitor_on_the_clean_surfaces": {"TiN(100)": {"cell": "1.16 nm², 104 atoms before the gas, 3×3 k-points and 510 eV", "whole_molecule": {"held_by": "2 bonds between its C and the face's Ti", "shortest_distances_Å": {"its C to the face's Ti": 2.04}, "its_most_stretched_bond": "C–C, by 9%", "bader_charge_of_the_bound_molecule_e": -0.81, "binding_energy_eV": {"r²SCAN+rVV10": -1.14, "rev-vdW-DF2": -0.75, "optB88-vdW": -0.95, "spread": "0.39 eV (34%)"}, "vibrations": "calculated", "desorption": {"log10_prefactor_per_second_at_250_C": 17.9, "log10_rate_constant_per_second": {"r²SCAN+rVV10": [4.8, 7.4, 9.0], "rev-vdW-DF2": [9.4, 11.1, 12.2], "optB88-vdW": [7.0, 9.1, 10.5], "spread": [4.6, 3.7, 3.2]}}}, "fastest_reaction_by_r²SCAN+rVV10_at_250_C": {"equation": "hexyne → C₆H₉* + H*, by C–H scission, on the face's metal atoms", "doubts": ["Some of these results are doubtful; see the notes after them."], "sort": "scission of one of its C–H bonds on the face's metal atoms", "lengths_at_its_top_Å": {"C–H, parting": 1.64}, "bader_charge_of_the_gas's_atoms_at_its_end_e": -1.1, "reaction_energy_eV": {"r²SCAN+rVV10": -0.83, "rev-vdW-DF2": -0.46, "optB88-vdW": -0.69, "spread": "0.37 eV (45%)"}, "vibrations": "calculated", "log10_prefactor_per_second_at_250_C": 13.6, "notes_on_the_results": {"doubts": ["By r²SCAN+rVV10 at 250 °C its H could return within a second, so its rate holds only if that H is carried off.", "Its reaction energy is that of a lower form of the product, to which no way was calculated."]}}, "other_reactions": [{"equation": "hexyne → C₆H₁₀*, with new covalent bonds", "r²SCAN+rVV10": {"reaction_energy_eV": -0.85}, "notes_on_the_results": {"doubts": ["At 250 °C its product mostly falls back."]}}, {"equation": "hexyne → C₆H₉* + H*, by C–H scission, with the H going to the face's N", "r²SCAN+rVV10": {"reaction_energy_eV": -0.33}, "notes_on_the_results": {"doubts": ["At 250 °C its product mostly falls back."]}}]}, "Si₃N₄": {"cell": "1.16 nm², 105 atoms before the gas, 1×1 k-points and 510 eV", "whole_molecule": {"held_by": "no bond or hydrogen bond, going by distances", "shortest_distances_Å": {"its C to the face's H": 2.4}, "bader_charge_of_the_bound_molecule_e": 0.0, "binding_energy_eV": {"r²SCAN+rVV10": -0.74, "rev-vdW-DF2": -0.69, "optB88-vdW": -0.89, "HSE06-D3(BJ)": -0.83, "ωB97M-V": -0.82, "spread": "0.20 eV (27%)"}, "vibrations": "calculated", "desorption": {"log10_prefactor_per_second_at_250_C": 16.9, "log10_rate_constant_per_second": {"r²SCAN+rVV10": [9.3, 10.7, 11.7], "rev-vdW-DF2": [9.9, 11.2, 12.1], "optB88-vdW": [7.5, 9.3, 10.5], "HSE06-D3(BJ)": [8.3, 9.9, 11.0], "ωB97M-V": [8.4, 10.0, 11.1], "spread": [2.4, 1.9, 1.6]}}}, "fastest_reaction_by_r²SCAN+rVV10_at_250_C": {"equation": "N–H* + hexyne → N–(hexyne·H)*", "doubts": ["Some of these results are doubtful; see the notes after them."], "sort": "addition of the face's N–H across its C≡C bond", "lengths_at_its_top_Å": {"N–H, parting": 1.05, "H–C, forming": 1.93, "C–N, forming": 1.87}, "bader_charge_of_the_gas's_atoms_at_its_end_e": 0.39, "reaction_energy_eV": {"r²SCAN+rVV10": -1.73, "rev-vdW-DF2": -1.67, "optB88-vdW": -1.76, "HSE06-D3(BJ)": -1.84, "ωB97M-V": -1.67, "spread": "0.17 eV (10%)"}, "vibrations": "calculated", "log10_prefactor_per_second_at_250_C": 11.1, "notes_on_the_results": {"doubts": ["Its reaction energy is that of a lower form of the product, to which no way was calculated."]}}, "other_reactions": [{"equation": "hexyne → C₆H₁₀*, with new covalent bonds", "doubts": ["Some of these results are doubtful; see the notes after them."], "r²SCAN+rVV10": {"reaction_energy_eV": -1.77}, "notes_on_the_results": {"doubts": ["Bonds changed as its surface was relaxed, so that may differ from its description.", "Its reaction energy is that of a lower form of the product, to which no way was calculated."]}}]}}, "inhibitor_layers": {"TiN(100)": {"form": "a layer of C₆H₉ from hexyne, held by C–Ti bonds (hexyne → C₆H₉* + ½ H₂)", "doubts": ["Some of these results are doubtful; see the notes after them."], "molecules_in_the_cell": 5, "molecules_per_nm2": 2.8, "height_Å": 5.1, "bonds_to_the_face": {"C–Ti": {"for_each_molecule": 2.0, "mean_Å": 2.38}}, "share_of_the_face_hidden_from_above": 0.89, "widest_opening_from_above_Å": 1.5, "widest_opening_with_one_missing_Å": 4.6, "energy_of_adding_the_first_eV": {"r²SCAN+rVV10": -0.92, "rev-vdW-DF2": -0.7, "optB88-vdW": -0.86, "spread": "0.22 eV (24%)"}, "notes_on_the_results": {"doubts": ["The program warned of the cell with 1 molecule (density in vacuum).", "The program warned of the cell with 2 molecules (density in vacuum).", "The program warned of the cell with 3 molecules (density in vacuum).", "The program warned of the cell with 4 molecules (density in vacuum).", "The program warned of the cell with 5 molecules (density in vacuum).", "The program warned of the cell with 6 molecules (density in vacuum).", "The program warned of the layer with a hole (density in vacuum)."]}}, "Si₃N₄": {"no_layer": "No layer was built, since by r²SCAN+rVV10 the whole molecule leaves within a second even at 100 °C, and no reaction that was found would leave a lasting product within an hour at 1 kPa and up to 400 °C."}}, "precursor_on_a_full_layer": {"TiN(100)": {"cell": "1.78 nm², with 235 atoms in the slab and its layer, 2×2 k-points and a cutoff of 540 eV", "not_searched": ["No attack on the inhibitor was searched, since none of the usual sorts suits it and this precursor.", "The clean face's reaction Ru(tmm)(CO)₃ → C₇H₅O₃Ru* + H*, by C–H scission, with the H going to the face's N wasn't searched here.", "The clean face's reaction Ru(tmm)(CO)₃ → RuC₇H₆O₃*, with new covalent bonds wasn't searched here."], "whole_molecule": {"held_by": "bonding of its O to the face's Ti", "shortest_distances_Å": {"its O to the face's Ti": 2.5}, "height_of_its_Ru_above_the_undisturbed_layer's_highest_heavy_atom_Å": 0.6, "bader_charge_of_the_bound_molecule_e": -0.04, "binding_energy_eV": {"r²SCAN+rVV10": -0.59, "rev-vdW-DF2": -0.39, "optB88-vdW": -0.66, "spread": "0.27 eV (46%)"}, "vibrations": "estimated", "desorption": {"log10_prefactor_per_second_at_250_C": 18.0, "log10_rate_constant_per_second": {"r²SCAN+rVV10": [11.8, 13.0, "at once"], "rev-vdW-DF2": ["at once", "at once", "at once"], "optB88-vdW": [11.0, 12.4, "at once"]}}}}}, "precursor_on_a_layer_with_one_molecule_missing": {"TiN(100)": "Its search failed, or found no lasting reaction though the full layer's did, so no value is given."}, "comparison": {"about": "These are calculated steps on ideal slabs, and no forecast of whether or where a film grows, even where the methods agree. A rule that we built on such steps called 22 of 50 published cases of selective deposition rightly (44%), where always saying “no selectivity” gets 25. What follows comes from the same states as the rates above. The precursor's uptake is how often an empty site gains it for at least a second. Where the bound molecule stays that long, every collision is assumed to count, less any that a calculated saddle before that state turns back. Otherwise it's the collisions times the chance of its likeliest reaction that leaves its central atom there. It has a range where a product can fall back or carry that atom off, or where the whole molecule, if it ignored its neighbours, would fill most sites but leaves within a second, as the further step that uses that state up takes a second or no time. Where r²SCAN+rVV10 has a by-product leave within that second, its calculated exit is the further step, and gives no range. By our own criterion the inhibitor stays where a lone molecule takes the layer's form within 100 s at 100 Pa, and then can't return to the gas within a second. A form that loses an H to a metal, or an acidic one to a bare metallic nitride's N or a metal's adsorbed O (whose hop to the metal is assumed), stays instead unless it's over 0.2 eV uphill in free energy, with that H adsorbed or gone as H₂ at 0.1 Pa, and always where we lack the H's energy. The layer is then taken to be complete, unless heat removes one of its molecules, or takes one over the top of a scission on a metal (other than a β hydrogen's), within a second, which may only thin it, and the precursor then has no rate. Nor has it where a form that wouldn't last crosses such a top, or loses one of two fragments other than H, sooner than it returns to the gas. Otherwise, where no form stays the surface is taken to be clean, though a few molecules may still break there, and where only another form does, whose layer wasn't calculated, the precursor has no rate. A layer is full by our own cut-off on what a further molecule gains, and a missing molecule's site is as it was before the inhibitor came. Further bonds, cross-links and reactions of a molecule's leftover ligands are left out, and only a few sorts of loss were searched. A form that has given off a by-product is assumed not to return, though on a hydroxylated oxide it might, by taking a neighbouring OH's proton.", "the_inhibitor's_fate": {"TiN(100)": {"note": "These leave out its decomposition, which has no calculated rate.", "r²SCAN+rVV10": ["stays unless it decomposes", "stays unless it decomposes", "stays unless it decomposes"], "rev-vdW-DF2": ["reacts too slowly to stay", "reacts too slowly to stay", "stays but may not fill its layer"], "optB88-vdW": ["stays unless it decomposes", "stays unless it decomposes", "stays unless it decomposes"]}, "Si₃N₄": {"r²SCAN+rVV10": ["reacts too slowly to stay", "reacts too slowly to stay", "reacts too slowly to stay"], "rev-vdW-DF2": ["reacts too slowly to stay", "reacts too slowly to stay", "reacts too slowly to stay"], "optB88-vdW": ["reacts too slowly to stay", "reacts too slowly to stay", "reacts too slowly to stay"], "HSE06-D3(BJ)": ["reacts too slowly to stay", "reacts too slowly to stay", "reacts too slowly to stay"], "ωB97M-V": ["reacts too slowly to stay", "reacts too slowly to stay", "reacts too slowly to stay"]}}, "log10_of_the_precursor's_uptake_on_TiN(100)_over_that_on_Si₃N₄": {"without the inhibitor": {"r²SCAN+rVV10": ["9.8 to 14.6", "7.6 to 13.8", "4.3 to 12.1"], "rev-vdW-DF2": ["6.8 to 14.6", "3.6 to 12.0", "0.9 to 9.7"], "optB88-vdW": ["6.6 to 12.8", "3.6 to 11.2", "0.9 to 9.0"], "spread": [3.2, 4.0, 3.4]}}, "at_250_C": {"the inhibitor": "By r²SCAN+rVV10, on TiN(100) the inhibitor stays unless it decomposes, and on Si₃N₄ it reacts too slowly to stay. On TiN(100) the layer's form lasts only if the H that it loses is carried off. On TiN(100) no rate is given for the layer's loss by heat or H₂. By rev-vdW-DF2, on TiN(100) it reacts too slowly to stay.", "without the inhibitor": "By r²SCAN+rVV10, on TiN(100) the precursor is taken up by reacting (Ru(tmm)(CO)₃ → Ru(tmm)(CO)₂* + CO*), at about 10^3 s⁻¹, or at about 10^4 s⁻¹ if the product of another path (Ru(tmm)(CO)₃ → RuC₇H₆O₃*, with new covalent bonds), which can fall back, is used up at once. On Si₃N₄ the precursor is taken up by reacting (Ru(tmm)(CO)₃ → Ru(tmm)(CO)₂* + CO), at about 10^-10 s⁻¹, or at about 10^-5 s⁻¹ if the product of another path (N–H* + Ru(tmm)(CO)₃ → N–Ru(CO)₃(tmm·H)*), which can fall back, is used up at once. Its calculated uptake is at least tenfold faster on TiN(100) by all 3 methods."}}, "run_times": {"about": "Measured hours of all the calculations that this pair draws on, most of which other records share. A card is a GPU.", "programs": ["dft", "dft", "PET-MAD-S 1.6.0", "simple-dftd3 1.7"], "r²SCAN+rVV10": {"core_hours": 1517.04}, "rev-vdW-DF2": {"core_hours": 119.63}, "optB88-vdW": {"core_hours": 123.33}, "HSE06-D3(BJ)": {"core_hours": 2.8, "card_hours": 0.1}, "ωB97M-V": {"core_hours": 4.04, "card_hours": 0.18}, "searches, and other runs": {"core_hours": 461.99, "card_hours": 0.2}}}